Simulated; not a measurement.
{"formula": "CaIrGa3Al", "space_group": "Pmma", "property": "Mössbauer parameters", "of": {"nucleus": "193Ir"}, "method": {"name": "r²SCAN", "program": "dft", "known_error": "These runs use's own PAW data, which differ from the ground state's."}, "notes": ["Spin–orbit coupling is left out, which can move the gradients at and beside Ir. In our tests it moved some heavy elements' by next to nothing, and Bi's in Bi₂Se₃ by over half.", "The line was fitted to shifts from −2.26 to +0.26 mm/s, so one outside that range may be further off."], "structure": {"cell": {"a": 7.948, "b": 4.001, "c": 6.926}, "sites": [["Ca", "2e", 0.25, 0, 0.3864], ["Ir", "2e", 0.25, 0, 0.8113], ["Ga", "2a", 0, 0, 0], ["Ga", "4j", 0.0556, 0.5, 0.6903], ["Al", "2f", 0.25, 0.5, 0.0421]], "relaxed_in": "r²SCAN", "starting_structure": "a calculated one from the Open Quantum Materials Database"}, "values": {"sites": {"Ir": {"isomer_shift_mm_per_s": 0.34, "quadrupole_splitting_mm_per_s": -0.26, "Vzz_1e21_V_per_m2": -1.67, "asymmetry": 0.06, "Vzz_axis": "along c"}}}, "ground_state": {"method": "r²SCAN", "program": "dft", "energy_above_hull_meV_per_atom": 103, "magnetic_order": "none"}, "notes_on_the_results": {"notes": ["The parameters are for atoms at rest. Velocities are for the γ ray of 73 keV. The splitting has the sign of eQVzz, for the ground level's tabulated quadrupole moment Q of +751 mb (Stone, IAEA, INDC(NDS)-0833, 2021).", "At Ir, a coarser mesh of k-points changes the quadrupole splitting by 0.05 mm/s.", "By Löwdin's projections in the DFT code, Ir's d orbitals hold 8.13 electrons, and dxy + dx²−y² − (dxz + dyz)/2 − dz² is −0.07, with z along the axis of Vzz. These counts move charge from anions to cations, so they compare only between sites with like neighbours, and to about 0.03 electron. A positive imbalance makes Vzz more positive, but uneven p orbitals, which aren't counted, often outweigh it.", "The isomer shift is against Ir metal, from the density at the nucleus by a straight line that is fitted to the measured shifts of 7 sites. So few sites make the known error itself unsure, and five of them are complex ions, which we calculated in salts of our own choice."]}, "run_times": {"this_property": ["r²SCAN single point with electric field gradients (12 atoms, 840 k-points): 62 s on 4 vCPUs (Intel Xeon).", "r²SCAN single point with electric field gradients on a coarser k-mesh as a check (12 atoms, 400 k-points): 44 s on 4 vCPUs (Intel Xeon).", "r²SCAN single point (12 atoms, 400 k-points): 72 s on 4 vCPUs (Intel Xeon).", "Together these used 12 vCPU-minutes."]}}